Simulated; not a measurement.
{"formula": "Sr4Mn3Ge3O15", "space_group": "P6_3/m", "property": "optical response and colour of a metal", "method": {"name": "r²SCAN+U (U = 1.7 eV on Mn)", "program": "dft", "known_error": "In our tests on 21 metals, its reflectance near 633 nm missed the measured one by 4 percentage points in the median, but by 19 to 28 in copper, TiN and AuAl₂, and in an earlier test by 38 in VN."}, "notes": ["The spectrum is that of independent particles, without local fields or spin–orbit coupling. The free electrons' damping isn't calculated, but taken as 0.1 eV. The transitions between bands are smeared by 0.1 eV, and their lifetimes, which would smooth peaks and dips, are left out.", "A reflectance is a flat surface's at normal incidence, and the colour is that of its mirror reflection in daylight. They and ε are means over polarisations. The film is free-standing and has that mean ε, and the sunlight is AM1.5G. The sphere is far smaller than the wavelength, and a value for a range is a mean over photon energy.", "These are the figures of the magnetic order that is given, and can change much with that order. The plasma energy and colour can be far off if the moments are false.", "The lowest plasmon is taken as the first energy at which ε₁ rises through zero with an ε₂ under 2, or under 5 if that zero is sharp. The strongest peak of energy loss can lie far higher.", "The remaining notes are on the crystal's structure and ground state.", "r²SCAN+U can choose the wrong magnetic order, or give one to a crystal that really has none."], "caution": "The crystal's structure or ground state is in some doubt; see the notes after the results.", "values": {"unscreened_plasma_energy_of_free_electrons_eV": 0.74, "least_unscreened_plasma_energy_over_polarisations_eV": 0.63, "polarisation_of_plasmon_and_onset": "along c", "lowest_plasmon_eV": 0.71, "interband_onset_eV": null, "width_of_clear_window_above_plasmon_eV": 0.99, "reflectance_percent": {"450 nm": 13, "550 nm": 11, "633 nm": 11, "650 nm": 11}, "permittivity_at_633_nm": {"ε1": 3.7, "ε2": 0.8}, "interband_ε2": {"0.5 eV": 4.8, "0.75 eV": 0.04, "1 eV": 0.0, "1.25 eV": 0.12, "1.5 eV": 0.46, "2 eV": 0.71, "3 eV": 0.81, "5 eV": 1.9}, "colour_CIELAB": {"L*": 40, "a*": 2, "b*": -5, "C*": 5}, "sunlight_absorbed_by_an_opaque_piece_percent": 88, "daylight_through_a_10_nm_film_percent": 91, "width_of_hyperbolic_range_eV": 0.01, "absorption_of_a_small_sphere_in_water_um2_per_um3": {"400 to 700 nm": 2.9, "700 to 1350 nm": 1.1}, "mean_interband_ε2_from_800_to_2500_nm": 0.47}, "structure": {"cell": {"a": 11.278, "c": 6.086}, "sites": [["Sr", "2c", "1/3", "2/3", 0.25], ["Sr", "6h", 0.115, 0.2782, 0.25], ["Mn", "6g", 0.5, 0, 0], ["Ge", "6h", 0.4076, 0.2225, 0.25], ["O", "6h", 0.0727, 0.6175, 0.25], ["O", "6h", 0.2271, 0.1373, 0.25], ["O", "6h", 0.4335, 0.0798, 0.25], ["O", "12i", 0.162, 0.4757, 0.506]], "relaxed_in": "r²SCAN+U (U = 1.7 eV on Mn)", "starting_structure": "a measured one from the Crystallography Open Database"}, "ground_state": {"method": "r²SCAN+U", "program": "dft", "energy_above_hull_meV_per_atom": 0, "magnetic_order": "ferromagnetic"}, "notes_on_the_results": {"notes": ["The free electrons' plasma energy is 0.74 eV (0.6 across c and 0.9 along c). The plasmon is given for light polarised along c, where the crystal conducts best. That polarisation's ε₁ first rises through zero at 0.28 eV, but with an ε₂ of 8.1 that is too damped to count as a plasmon. The lowest zero that is sharp, or has little loss, is the plasmon at 0.71 eV. By axis, the lowest plasmons are: 0.64 eV across c and 0.71 eV (a zero at 0.28 eV is too damped) along c.", "Up to 8 eV, the mean ε₂ of the transitions between bands has local peaks of 1.3 at 1.8 eV, 2.6 at 3.4 eV and 2.9 at 5.4 eV. For light polarised along c, the ε₂ of the transitions between bands is already over 1 at 0.3 eV, the lowest energy that is looked at, so no onset is given. But it falls under 1 higher up. Counting only energies below 5 eV, it stays there longest from 0.64 eV, and that stretch ends at 1.70 eV. It stays under 1 from the plasmon up to 1.70 eV, which is a clear window of 0.99 eV.", "Between 0.5 and 5 eV, a small sphere of it in water absorbs with its most prominent peak at 0.56 eV, where its cross-section for each volume is 15 μm² per μm³ and ε is −1.6 + 1.9i for the polarisation that absorbs most. The sphere's plasmon needs ε₁ near −3.5 and a small ε₂.", "From 0.3 eV, the lowest energy that is looked at, to 0.40 eV, ε₁ is negative for one polarisation and positive for another, and that is the widest of several such stretches. But to count as hyperbolic it has to be larger in size than ε₂ in both, and no such range is 0.05 eV wide. Within that stretch it comes nearest at 0.37 eV, where ε is −1.5 + 8.6i across c and 1.9 + 12i along c.", "The remaining notes are on the crystal's structure and ground state.", "The ground state's Fermi level lies about 0.5 eV above a gap of about 0.6 eV, with 4 electrons between them for every 50 atoms, and about 0.3 eV below a gap of about 0.9 eV, with 2 holes between them for every 50 atoms.", "The crystal comes out as a metal with its U, which suits insulators: a U favours moments, and an order of charges or orbitals that would open a gap can be missed."]}, "run_times": {"this_property": ["r²SCAN+U single point with independent-particle optics (50 atoms, 288 k-points, 278 empty bands, spin-polarised): 6.7 h on 32 vCPUs (AMD EPYC)."]}}